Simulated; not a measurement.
{"property": "adsorption energy", "adsorbate": "SiHCl3", "adsorbate_name": "trichlorosilane", "adsorbate_formula": "HCl3Si", "surface": "bare bixbyite In₂O₃(111)", "series": ["Adsorption of the chlorosilanes on bare bixbyite In₂O₃(111), changing the number of Cl", "Adsorption of SiHCl3 on bare oxides, changing the oxide", "Adsorption of SiHCl3 on bixbyite In₂O₃(111), changing how the surface is ended"], "definition": "The energy of the slab with one adsorbate, less those of the relaxed clean slab and the free adsorbate, so that a negative one means binding. It has no zero-point, thermal or spin–orbit term.", "method": "Plane-wave PAW DFT, with a dipole correction and Gaussian smearing of 0.01 eV, extrapolated to none. r²SCAN+rVV10 relaxed the slabs at a cutoff of 570 eV with the Γ point. rev-vdW-DF2, RPBE-D3, HSE06-D3 and ωB97M-V are self-consistent single points on those structures, at 510 eV (570 for ωB97M-V). D3 is the dftd3 library's, with zero damping for RPBE and Becke–Johnson damping for HSE06. The free adsorbate is in a box, at Γ. The DFT code's cutoffs are the middle of a smooth edge, and its single points have its search for lower electronic states. The slab's runs have no spin, and that with the adsorbate was tested for a magnetic state.", "slab": "The slab was cut from the bulk crystal, with 3 trilayers, of which the lowest is held. Its back is bare and relaxed. Its cell has 72 O and 48 In, and one adsorbate on one side, which is 0.56 per nm².", "search": "The learned potential PET-MAD with D3 and another learned potential proposed poses from 208 starts and 48 further moves. DFT took a few steps in 13 trials, and went on to relax 6. The search was for the whole molecule, and didn't look for its reactions, whose products may lie much lower. Starts were put in contact, so a barrier may lie between the gas and a structure here.", "known_errors": "Against 25 measured energies of small molecules on bare MgO, TiO₂ and ZnO, r²SCAN+rVV10 passed our check. It missed them by 0.12 eV on average (20% of their mean), always binding too strongly, and changes between like cases by 0.08 eV (23%). The other methods' errors in the energies were 9% in rev-vdW-DF2, 17% in RPBE-D3, 24% in HSE06-D3 and 19% in ωB97M-V. None of those adsorbates had Cl or Si, so this case counts as unchecked. In 76 adsorptions of molecules on silicon and, less often, its oxide and nitride, mostly weak ones, the mean differences from our values corrected to CCSD(T) were 8% (0.05 eV) for r²SCAN+rVV10, 10% for rev-vdW-DF2, 12% for ωB97M-V, 15% for RPBE-D3 and 17% for HSE06-D3. In 70 random cases, two searches that were at least as thorough as this one differed by over 0.05 eV in five (by up to 1.2 eV, or about 50%), and in a sixth only one of them found a minimum with the molecule whole. So a lower structure is missed in a few per cent or more. In 25 cases, 1.3 to 2 times the area moved the energy by 0.02 eV on average (1%), and 0.19 at most. In 27 cases on nine crystalline faces, a slab half as thick again moved it by 0.01 eV on average (1%) and 0.08 at most, but on rutile TiO₂(110) the thickness moved it by up to 0.3 eV (12%).", "adsorption_energy_eV": {"r²SCAN+rVV10": -1.39, "rev-vdW-DF2": -1.07, "RPBE-D3": -0.82, "HSE06-D3": -1.55, "ωB97M-V": -1.45}, "agreement": "The 5 functionals agree on the sign. They span 0.73 eV, or 53% of r²SCAN+rVV10's value.", "lower_product_from_another_start": {"about": "So in r²SCAN+rVV10 the whole adsorbate is at best metastable. The barrier to this wasn't calculated and may be high, and other products may lie lower.", "binding": "It is split into Cl2HSi (bonded to the surface's O) and Cl (bonded to the surface's In). Within the adsorbate 1 Si–Cl bond opened.", "energy_from_the_same_zero_eV": {"r²SCAN+rVV10": -3.22, "rev-vdW-DF2": -2.74, "RPBE-D3": -2.57, "HSE06-D3": -3.33, "ωB97M-V": -3.35}}, "log10_of_the_desorption_rate_per_s": {"about": "Only an estimate, which takes the binding energy for the barrier. Its prefactor of 1e16 per second is assumed, and could be off by two or three powers of ten. Each 0.1 eV of error in the energy is about another, and r²SCAN+rVV10 mostly binds too strongly, so the true rate is probably higher, and may lie outside the range. A reaction may come first.", "150 °C": {"r²SCAN+rVV10": -1, "range_over_the_functionals": [-2, 6]}, "300 °C": {"r²SCAN+rVV10": 4, "range_over_the_functionals": [2, 9]}}, "in_r²SCAN+rVV10": {"geometry": {"about": "A bond here is a distance within 0.4 Å of the sum of two covalent radii, or 0.3 Å with H.", "binding": "Its Si is bonded to 1 O of the surface; 2 of its Cl are each bonded to 1 In of the surface.", "bonds_to_the_surface": {"adsorbate Si (which had bonds to 3 Cl and 1 H) to surface O (which had bonds to 3 In)": {"ang": [1.76], "bond_index_ICOBI": [0.59]}, "adsorbate Cl (which had bonds to 1 Si) to surface In (which had bonds to 5 O)": {"ang": [2.62, 2.62], "bond_index_ICOBI": [0.38, 0.37]}}, "height_of_its_lowest_Cl_over_the_outermost_O_ang": 1.24, "its_most_changed_bonds_free_and_adsorbed_ang": {"Si–Cl": [[2.03, 2.221], [2.03, 2.208], [2.03, 2.135]], "Si–H": [[1.466, 1.473]]}, "largest_move_in_the_slab_but_for_H_ang": {"O": 0.23}, "shortest_distance_to_its_periodic_images_ang": 10.78}, "parts_of_the_energy_eV": {"straining_the_slab": 0.54, "straining_the_adsorbate": 1.98, "joining_the_two_in_those_shapes": -3.91}, "rVV10's_term_within_the_whole_eV": -0.41, "bader_charges_e": {"net_on_the_adsorbate's_atoms": 0.13, "at_its_closest_bonds_before_and_after": {"adsorbate Si (which had bonds to 3 Cl and 1 H)": [2.97, 2.97], "surface O (which had bonds to 3 In)": [-1.23, -1.46], "adsorbate Cl (which had bonds to 1 Si)": [-0.77, -0.72], "surface In (which had bonds to 5 O)": [1.89, 1.92]}}, "dipole_of_the_free_adsorbate_debye": 0.76, "shift_of_the_vacuum_level_on_adsorption_eV": 0.55, "vibrations": {"about": "Harmonic and unscaled. The slab is fixed but for atoms bonded to the adsorbate (unless 6.5 or more times as heavy as their partner), so some modes are partly the slab's. The zero-point change is with all of it fixed. The adsorbed list has only modes with over 12% of their kinetic energy on the adsorbate, so it may lack the Si–O stretching against the surface, in which mostly the slab's lighter atom moves. Modes against the surface are rough, and those under 100 cm⁻¹ aren't listed.", "free_per_cm": [2303, 805, 803, 595, 593, 489, 250, 173, 173], "adsorbed_per_cm": [2243, 1065, 618, 610, 477, 450, 414, 328, 317, 276, 239, 233, 207, 195, 178, 161, 122, 117], "change_of_zero_point_energy_on_adsorption_eV": 0.02}, "other_relaxed_structures": [{"binding": "Its Si is bonded to 1 O of the surface; its H is bonded to 1 In of the surface; 1 of its Cl is bonded to 1 In of the surface.", "closest_bonds": ["adsorbate Si (which had bonds to 3 Cl and 1 H) to surface O (which had bonds to 3 In), 1.69 Å", "adsorbate H (which had bonds to 1 Si) to surface In (which had bonds to 5 O), 1.98 Å"], "energy_from_the_same_zero_eV": -1.19}, {"binding": "Its Cl is near enough to the surface's In for a long or partial bond.", "closest_bonds": ["adsorbate Cl (which had bonds to 1 Si) to surface In (which had bonds to 5 O), 3.07 Å"], "energy_from_the_same_zero_eV": -0.75}], "structure": {"about": "In Å, from the slab's nearest atom, with z along the outward normal.", "cell_ang": [[14.324, 0.0, 0.0], [-7.162, 12.405, 0.0], [0.0, 0.0, 29.0]], "adsorbate": ["Si -0.03 -0.12 1.76", "H -1.09 0.90 1.88", "Cl 2.12 0.36 1.79", "Cl -0.48 -2.28 1.52", "Cl 0.05 -0.43 3.87"], "nearest_atoms_of_the_slab": ["O 0.00 0.00 0.00", "In 0.10 -2.03 -1.03", "In 1.89 0.87 -0.77", "O -1.60 2.60 -0.15", "In -2.01 0.64 -0.87", "O -3.57 -0.26 0.27", "O -0.04 -4.11 -1.23", "O 1.71 2.96 -0.25", "O 2.18 -1.36 -1.11", "O -1.91 -1.48 -1.55", "O 3.82 1.50 -1.36"]}}, "orbital_levels_from_the_vacuum_eV": {"about": "A thin slab's edges differ from a thick crystal's, and may be those of either face. An empty level within 1.2 eV of the vacuum is left out.", "r²SCAN+rVV10": {"clean_slab_over_the_whole_zone": {"highest_filled": -6.5, "lowest_empty": -5.09}, "free_adsorbate": {"highest_filled": -8.33}, "with_the_adsorbate_on_the_mesh": {"highest_filled": -7.06, "lowest_empty": -5.58, "shares_of_those_on_the_adsorbate": [0.0, 0.01]}}, "HSE06": {"clean_slab_over_the_whole_zone": {"highest_filled": -7.18, "lowest_empty": -4.79}, "free_adsorbate": {"highest_filled": -9.01}, "with_the_adsorbate_on_the_mesh": {"highest_filled": -7.78, "lowest_empty": -5.33, "shares_of_those_on_the_adsorbate": [0.0, 0.01]}}}, "runs_below": "They are those on the slab with its adsorbate, and any that ran out of memory. The references' had like inputs, and are left out with their warnings. The first steps were stopped after six on purpose, which the DFT code can call a failure.", "run_times": ["relaxations with a learned potential, and not DFT (125 atoms): 41 s on one shared H100.", "search for poses with the learned potential PET-MAD-S 1.6.0 and D3 (125 atoms): 1,380 s on 16 vCPUs (AMD EPYC).", "r²SCAN+rVV10 first steps from several poses in the DFT code, 4 runs (125 atoms): 246 to 882 s each on 8 vCPUs (AMD EPYC, Intel Xeon).", "r²SCAN+rVV10 relaxation, 4 runs (125 atoms): 101 to 161 s each on 8 vCPUs (AMD EPYC, Intel Xeon).", "r²SCAN+rVV10 forces at displaced structures, for vibrations, in the DFT code (125 atoms): 1,831 s on 8 vCPUs (AMD EPYC).", "r²SCAN+rVV10 single point, 4 runs (125 atoms): 74 to 543 s each on 16 vCPUs (AMD EPYC, Intel Xeon).", "rev-vdW-DF2 and RPBE single points, 2 runs (125 atoms): 142 to 163 s each on 8 vCPUs (Intel Xeon).", "HSE06 single point, 2 runs (125 atoms): 982 to 1,154 s each on 8 vCPUs (Intel Xeon).", "run in the DFT code that needed more memory, 2 runs: 1,102 to 1,655 s each on 8 vCPUs (Intel Xeon).", "ωB97M-V single point, 2 runs (125 atoms): 1,556 to 4,949 s each on 16 vCPUs (Intel Xeon)."]}